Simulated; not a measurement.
{"formula": "Pd3Ga7", "space_group": "Im-3m", "property": "electron–phonon coupling and superconductivity", "method": {"name": "Harmonic phonons and their coupling to the electrons by linear response in r²SCAN, without spin–orbit coupling, and then the isotropic Eliashberg equations, with an assumed μ* of 0.13, the conventional value (arXiv:cond-mat/9604124), which we take at the phonons' root mean square energy", "program": "dft", "known_error": "In our tests on 39 superconductors it gave 0.3 to 5.5 times the measured transition temperature, and typically 1.3 times, on 20 its λ was typically 1.5 times the value inferred from experiment, and a few metals that hardly superconduct, or don't, got transitions of up to 12 K."}, "notes": ["The mesh of phonons stands for a supercell 15 Å wide. The electrons' smearing of 0.4 eV, with which the phonons were calculated, can hide a weak charge-density wave. For the sums over the Fermi surface, the phonons and their coupling were interpolated onto a much denser mesh.", "A transition temperature of zero means that none was found down to 0.1 K.", "Our own script gets the gap at 0 K, which is Δ and not 2Δ, from the isotropic transition by Mitrović's fit, the coherence length from that gap, and the penetration depth from λ and the plasma energy, as means over directions for a crystal without defects."], "caution": "Some of these results are doubtful; see the notes after them.", "values": {"electron_phonon_coupling_lambda": 0.39, "lambda_by_the_element_that_moves": {"Pd": 0.1, "Ga": 0.29}, "three_lowest_branches_share_of_lambda_percent": 15, "most_strongly_coupled_share_of_the_zone_that_gives_half_of_lambda_percent": 47, "superconducting_temperature_K": 0.15, "superconducting_temperature_at_other_mu_star_K": {"0.10": 0.39, "0.16": 0}, "superconducting_temperature_anisotropic_K": 0.17, "superconducting_temperature_by_mcmillans_formula_K": 0.18, "superconducting_temperature_by_allen_and_dynes_formula_K": 0.18, "superconducting_gap_meV": 0.023, "london_penetration_depth_nm": 45, "coherence_length_nm": 6100, "sommerfeld_coefficient_with_phonon_enhancement_mJ_per_K2_per_mol_of_formula_units": 6.5, "states_of_both_spins_at_fermi_level_per_eV_per_atom": 0.2, "plasma_energy_eV": 5.2, "root_mean_square_fermi_speed_1e6_m_per_s": 0.94, "coupling_weighted_logarithmic_mean_phonon_energy_meV": 11, "coupling_weighted_root_mean_square_phonon_energy_meV": 14, "lambda_times_mean_square_phonon_energy_meV2": 71, "phonon_energy_below_which_half_of_lambda_lies_meV": 10, "highest_phonon_energy_meV": 32}, "structure": {"cell": {"a": 8.78}, "sites": [["Pd", "12e", 0.3437, 0, 0], ["Ga", "12d", 0.25, 0, 0.5], ["Ga", "16f", 0.1638, 0.1638, 0.1638]], "relaxed_in": "r²SCAN", "starting_structure": "a calculated one from the Materials Project"}, "ground_state": {"method": "r²SCAN", "program": "dft", "energy_above_hull_meV_per_atom": 0, "magnetic_order": "none"}, "notes_on_the_results": {"notes": ["The anisotropic transition temperature is from equations that let the gap vary over the Fermi surface, and follow the density of states away from the Fermi level. At a quarter of that temperature, the middle 90% of the states at the Fermi level have gaps of 0.019 to 0.033 meV, a spread of 56% of their mean. With a transition under 1 K, that spread is unsure, and isn't among the values.", "With an eighth of the points on the mesh for the Fermi surface, λ comes out 4% lower, and the transition within 0.1 K. The full mesh's density of states is within 3% of the converged one. The phonons' own mesh wasn't refined."]}, "run_times": {"this_property": ["r²SCAN single point, 2 runs (20 atoms): 7 s (3×3×3 k-mesh) and 27 s (7×7×7 k-mesh) on 4 vCPUs (AMD EPYC).", "r²SCAN relaxation (20 atoms, 5×5×5 k-mesh, 2 steps): 9 s on 16 vCPUs (AMD EPYC).", "r²SCAN DFPT electron–phonon coupling with its ground state, Boltzmann resistivity and Eliashberg equations (20 atoms, 4×4×4 k-mesh, 2×2×2 q-mesh, 12×12×12 fine k- and q-mesh): 1.8 h on 60 vCPUs (Intel Xeon).", "Together these used 109 vCPU-hours."]}}